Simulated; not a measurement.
{"formula": "Cs2SeBr6", "space_group": "Fm-3m", "property": "band gap", "method": {"name": "HSE06, without phonons or spin–orbit coupling, but for the values that name the coupling", "program": "dft", "known_error": "In our tests on 150 semiconductors to which it gave 1 to 4 eV, HSE06 missed the measured gap by 0.3 eV on average, and was up to about 1 eV too narrow in ionic ones."}, "notes": ["The change that spin–orbit coupling makes to the gap is from HSE06 made self-consistent with it.", "In our tests on 16 gaps under 4 eV, HSE06 with the coupling was 0.2 eV narrower than measured on average, and it can be 1 eV narrower in an ionic crystal."], "values": {"band_gap_eV": 2.47, "gap_type": "indirect", "valence_top_at": "W", "conduction_bottom_at": "L", "least_direct_gap_eV": 2.76, "least_direct_gap_at": "L", "band_gap_with_spin_orbit_eV": 2.41, "least_direct_gap_with_spin_orbit_eV": 2.63}, "structure": {"cell": {"a": 10.679}, "sites": [["Cs", "8c", 0.25, 0.25, 0.25], ["Se", "4a", 0, 0, 0], ["Br", "24e", 0.2426, 0, 0]], "relaxed_in": "r²SCAN+rVV10", "starting_structure": "a calculated one, made by putting other elements into a structure from the Materials Project or the Crystallography Open Database and relaxing it with the learned potential PET-OMat"}, "ground_state": {"method": "r²SCAN+rVV10", "program": "dft", "energy_above_hull_meV_per_atom": 0, "band_gap_eV": 1.96, "magnetic_order": "none"}, "run_times": {"this_property": ["HSE06 single point with band energies (9 atoms, 3×3×3 k-mesh, bands at 3 k-points): 11 s on 16 vCPUs (Intel Xeon).", "r²SCAN+SOC single point with band energies (9 atoms, 3×3×3 k-mesh, with a search for the band edges over many further k-points): 10 s on 16 vCPUs (Intel Xeon).", "HSE06+SOC single point with band energies (9 atoms, 3×3×3 k-mesh, bands at 2 k-points): 74 s on 16 vCPUs (Intel Xeon).", "r²SCAN single point, 2 runs (9 atoms): 6 s (3×3×3 k-mesh) and 8 s (5×5×5 k-mesh) on 4 vCPUs (Intel Xeon).", "r²SCAN single point with band energies, 2 runs (9 atoms, 3×3×3 k-mesh): 6 s (bands at 5 k-points) and 9 s (bands at 21 k-points) on 4 vCPUs (Intel Xeon).", "Together these used 27 vCPU-minutes."]}}